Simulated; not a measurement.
{"formula": "Ta6Mo", "space_group": "R-3m", "property": "relaxed structure and formation energy", "method": {"name": "r²SCAN", "program": "dft", "known_error": "On alloys and other crystals with few anions or none in our tests, it missed measured formation enthalpies by 0.05 eV per atom and volumes by 1.5% on average. Its competing phases and elements may have used any of our builds. Put on one zero, their energies agreed within 0.13 meV per atom in nine of ten, but about one magnetic run in fifty ended in another state."}, "notes": ["A learned potential took the relaxation's first steps, and DFT finished it. No distortion of lower symmetry was looked for, except any that an order of spins or orbitals brings, so the crystal may be unstable against one.", "The values with spin–orbit coupling rest on a further run, with no atom moved. All the others leave it out.", "The hull is built from a list of measured and predicted phases of these elements, in the same method. Most of those were relaxed by a learned potential and then loosely by DFT, which in a few left the potential's cell as it was.", "In our tests the cohesive energies of 22 transition metals missed by 0.4 eV per atom on average, and a compound carries its elements' errors in proportion.", "The states at the Fermi level are averaged over about 0.1 eV.", "A label such as Ta1 counts that element's sites, in the structure's order.", "The formation energy is relative to bcc Ta and bcc Mo."], "values": {"formation_energy_eV_per_atom": -0.047, "energy_above_hull_meV_per_atom": 29, "cohesive_energy_eV_per_atom": 7.67, "band_gap_eV": 0.0, "states_at_fermi_level_per_eV_per_atom": 1.1, "unenhanced_sommerfeld_coefficient_mJ_per_K2_per_mol_of_atoms": 2.58, "density_g_per_cm3": 15.89, "volume_Å3_per_atom": 17.64, "magnetic_order": "none", "formation_energy_with_spin_orbit_eV_per_atom": -0.049, "band_gap_with_spin_orbit_eV": 0.0, "states_at_fermi_level_with_spin_orbit_per_eV_per_atom": 1.12, "dimensions_of_bonding": 3, "is_polar": false, "nearest_neighbours_Å": {"Ta–Ta": 2.74, "Ta–Mo": 2.78}, "neighbours": {"Ta1": "1 Mo at 2.78 Å and 13 Ta (7 at 2.82 to 2.89 and 6 at 3.28 Å)", "Ta2": "11 Ta (5 at 2.83 to 2.89 and 6 at 3.24 to 3.28 Å) and 3 Mo at 2.84 Å", "Ta3": "11 Ta (8 at 2.74 to 2.87 and 3 at 3.28 Å) and 3 Mo at 3.30 Å", "Mo": "14 Ta (2 at 2.78, 6 at 2.84 and 6 at 3.30 Å)"}, "lowest_mixture_of_other_formulas": [{"formula": "Ta5Mo2", "space_group": "C2/m", "share_of_atoms": 0.5, "formation_energy_eV_per_atom": -0.141, "structure_is_from": "Alexandria"}, {"formula": "Ta", "space_group": "P-42_1m", "share_of_atoms": 0.5, "formation_energy_eV_per_atom": -0.01, "lies_below_the_elements_reference": true, "structure_is_from": "the Materials Project"}], "energy_above_that_mixture_meV_per_atom": 29}, "structure": {"cell": {"a": 4.656, "c": 19.739}, "sites": [["Ta", "6c", 0, 0, 0.1408], ["Ta", "6c", 0, 0, 0.2874], ["Ta", "6c", 0, 0, 0.4306], ["Mo", "3a", 0, 0, 0]], "relaxed_in": "r²SCAN", "before_relaxation": {"source": "a calculated one from the Alexandria database", "space_group": "R-3m", "cell": {"a": 4.682, "c": 19.765}, "sites": [["Ta", "6c", 0, 0, 0.1407], ["Ta", "6c", 0, 0, 0.287], ["Ta", "6c", 0, 0, 0.43], ["Mo", "3a", 0, 0, 0]]}}, "notes_on_the_results": {"notes": ["Another structure of this formula, one from Alexandria in space group C2/m, lies 20 meV per atom below the crystal. That structure has a formation energy of −0.067 eV per atom and 17.6 Å³ per atom, and is listed with 7 atoms in its primitive cell. On its own mesh of k-points, that structure's gap is zero in r²SCAN.", "No lower state came from starting with parallel or opposed spins."]}, "run_times": {"relaxation_and_ground_state": ["The learned potential PET-MAD, first guess at the structure, which DFT may not use (7 atoms): 14 s on 4 vCPUs (AMD EPYC).", "r²SCAN single point, 19 runs: from 6 s (7 atoms, 256 k-points, light settings) to 44 s (14 atoms, 128 k-points, spin-polarised, light settings) on 4 vCPUs, summing to 5.7 min.", "r²SCAN relaxation (7 atoms, 320 k-points, 6 steps): 20 s on 4 vCPUs (Intel Xeon).", "r²SCAN relaxation (7 atoms, 864 k-points, 5 steps): 8 s on 16 vCPUs (AMD EPYC).", "r²SCAN single point with band energies (7 atoms, 392 k-points, bands at 168 k-points): 35 s on 4 vCPUs (Intel Xeon).", "r²SCAN single point with density of states (7 atoms, 196 k-points, 1,568-point k-mesh for the density of states): 22 s on 4 vCPUs (Intel Xeon).", "r²SCAN+SOC single point with density of states (7 atoms, 196 k-points, 1,568-point k-mesh for the density of states): 14 s on 16 vCPUs (AMD EPYC).", "Together these used 35 vCPU-minutes."]}}